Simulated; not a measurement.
{"formula": "Th2AlH4", "space_group": "I4/mcm", "property": "Bader charges", "method": {"name": "r²SCAN, with Bader's analysis of the density", "program": "our DFT code", "known_error": "In our tests on over 100 crystals, our DFT code's and VASP's mean charges of an element differed by 0.01 e in the median, and by about 0.3 e at most, in perchlorates, where our DFT code's match a calculation with all the electrons."}, "notes": ["A Bader charge is not an oxidation state: in a salt it's usually smaller, and in an alloy it also counts how the atoms share the space.", "Our own script averages the atoms' charges, and gives any maximum of the density on a bond between two like atoms of a non-metal or metalloid to those atoms.", "Electrons between the atoms, as in an electride, count as an atom's unless the density has a maximum there.", "The values leave out spin–orbit coupling."], "structure": {"cell": {"a": 7.645, "c": 6.501}, "sites": [["Th", "8h", 0.1646, 0.6646, 0], ["Al", "4a", 0, 0, 0.25], ["H", "16l", 0.1292, 0.6292, 0.35]], "relaxed_in": "r²SCAN", "starting_structure": "a calculated one from the Materials Project"}, "values": {"mean_charges_e": {"Th": 1.77, "Al": -0.94, "H": -0.65}, "mean_basin_volumes_Å3": {"Th": 22.0, "Al": 24.7, "H": 6.6}}, "ground_state": {"method": "r²SCAN", "program": "our DFT code", "energy_above_hull_meV_per_atom": 43, "magnetic_order": "none"}, "run_times": {"this_property": ["Our DFT code, r²SCAN single point with Bader charges (14 atoms, 8×8×8 k-mesh): 16 s on 4 vCPUs (AMD EPYC)."]}}